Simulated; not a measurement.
{"material": "Fm-3m YH₂(111) on I4₁/amd MoB(001)", "family": "joints between two conductors", "design": {"substrate": "MoB", "film": "YH2", "fit": 1}, "method": "One abrupt interface between two stoichiometric slabs in vacuum, at 0 K, with the film strained to the substrate. Indices are on the axes of each space group's standard setting. Each crystal was relaxed beforehand in r²SCAN+rVV10 in VASP. The learned potential PET-MAD ranked its faces and endings, and with D3 chose the arrangement, and but for magnetic metals and some other magnets set the film's thinning and inner displacements and each slab's far face, which DFT holds as they are. r²SCAN+rVV10 in our DFT code (PAW, 480 eV, dipole correction) relaxed up to 6 Å on each side of the interface, and the same atoms of each slab alone, for up to three pairs of endings. The values are those of the pair with the highest work of separation less the cost of its two cuts, which is the potential's less what the bare slabs gain in DFT.", "check_against_measurements": {"summary": "The works were compared with published values for 30 pairs. The 6 pairs of solid elements, whose values rest on estimated surface energies, were 0.27 J/m² off (root mean square), but the 24 of a metal on a carbide, nitride or boride, mostly measured as liquid drops and then raised by 28% (the median by which the solid metals' calculated surface energies exceed their liquids' measured surface tensions), were 1.3 J/m² too high on average, and their differences hardly beat predicting none (1.15 against 1.26 J/m²). The work functions of 41 faces, nearly all of elements, were 0.31 eV off, and 0.11 eV too low on average. Works between other compounds, and the distance, are unchecked. About a fifth of the library was added after this comparison: most of its magnets, ordered alloys and semimetals, every crystal of over 24 atoms, and those with Pr, Nd or a noble gas.", "properties": {"work of separation": {"bar": "missed, with an error in a change of 1.18 J/m², against a bar of 0.45 and 1.44 for predicting no change", "least_change_taken_as_resolved": "1.45 J/m²"}, "contact potential": {"bar": "missed, with an error in a change of 0.41 eV, against a bar of 0.30 and 0.82 for predicting no change", "least_change_taken_as_resolved": "0.45 eV"}}}, "warnings": ["Nothing tests how far the two crystals would react in time, or whether this interface could be grown. Other faces, endings or oxygen contents can give very different values."], "caution": "Some of these results are doubtful; see the notes after them.", "substrate": {"formula": "MoB", "space_group": "I4_1/amd", "lattice_lengths_A": [3.115, 3.115, 16.951], "face": "(001)", "cells_in_the_ending": 1, "outer_planes_before_relaxing": "B, Mo at 0.7 Å, Mo at 2.5 Å", "on_the_relaxed_bare_face": "each element's outermost atom lies at a depth of 0.0 Å for B and 0.4 Å for Mo", "bare_work_function_eV": 4.67}, "film": {"formula": "YH2", "space_group": "Fm-3m", "lattice_lengths_A": [5.192, 5.192, 5.192], "face": "(111)", "cells_in_the_ending": 1, "outer_planes_before_relaxing": "H, Y at 0.7 Å, H at 1.5 Å, H at 3.0 Å", "on_the_relaxed_bare_face": "each element's outermost atom lies at a depth of 0.0 Å for H and 0.9 Å for Y", "note": "The lattice lengths are the unstrained crystal's, and the bare levels the strained film's.", "bare_work_function_eV": 2.92}, "fit": "5 cells of YH₂(111) on 6 of MoB(001), with [1-21] along [010], in 58.2 Å² and 132 atoms; the film is strained by +1.8% and −2.0% in the plane and +0.1% along its normal", "values": {"work_of_separation_J_per_m2": 2.93, "shortest_distance_across_A": 1.82, "contact_potential_eV": -1.75}, "standard_errors": {}, "definitions": {"work_of_separation_J_per_m2": "The energy to part the interface into two relaxed slabs, with the film still strained.", "shortest_distance_across_A": "The shortest distance between an atom of the substrate and one of the film.", "contact_potential_eV": "The film's work function less the substrate's, on the bare faces that join."}, "search": ["the learned potential PET-MAD, with D3's dispersion, relaxed 32 placings, and has a work of separation of 3.04 J/m² for this one", "MoB ends, before relaxing and in one cell of its face, in B, Mo at 0.7 Å, Mo at 2.5 Å", "YH₂ ends, before relaxing and in one cell of its face, in H, Y at 0.7 Å, H at 1.5 Å, H at 3.0 Å"], "other_endings": [], "bonding": "shortest distance across 1.82 Å (H–Mo, the film's atom first); contacts within 1.17 times their covalent radii and 0.7 Å of both atoms' shortest: H–Mo 5.2 per nm² at 1.82–1.85 Å, Y–B 13.7 per nm² at 2.49–3.06 Å, Y–Mo 5.2 per nm² at 3.08 Å", "structure": {"cell_A": [[-6.23, 0.0, 0.0], [-3.115, -9.345, 0.0], [0.0, 0.0, 38.4]], "symbols": "B Mo Mo B B Mo Mo B B Mo Mo B B Mo Mo B B Mo Mo B B Mo Mo B B Mo Mo B B Mo Mo B B Mo Mo B B Mo Mo B B Mo Mo B B Mo Mo B B Mo Mo B B Mo Mo B B Mo Mo B B Mo Mo B B Mo Mo B B Mo Mo B H Y H H Y H H Y H H Y H H Y H H Y H H Y H H Y H H Y H H Y H H Y H H Y H H Y H H Y H H Y H H Y H H Y H H Y H H Y H H Y H", "substrate_atoms": 72, "positions_from_the_learned_potential_A": [[-4.67, -6.23, 7.5], [-3.12, -4.67, 7.83], [-4.67, -6.23, 9.73], [-3.12, -4.67, 10.37], [-4.67, -4.67, 11.44], [-3.12, -3.11, 12.14], [-4.68, -4.67, 13.93], [-3.13, -3.12, 14.62], [-6.22, -4.68, 15.69], [-4.65, -3.12, 16.4], [-6.24, -4.68, 18.26], [-4.7, -3.1, 18.75], [-4.67, -3.11, 7.5], [-3.12, -1.56, 7.83], [-4.67, -3.12, 9.73], [-3.12, -1.56, 10.37], [-4.67, -1.56, 11.44], [-6.23, -9.34, 12.14], [-4.67, -1.57, 13.92], [-3.12, -0.0, 14.61], [-6.23, -1.57, 15.67], [-4.67, -0.01, 16.31], [-6.23, -1.57, 18.19], [-4.65, -0.0, 18.52], [-7.79, -6.23, 7.5], [-6.23, -4.67, 7.83], [-7.79, -6.23, 9.73], [-6.23, -4.67, 10.37], [-1.56, -4.67, 11.44], [-6.23, -3.11, 12.14], [-7.78, -4.67, 13.91], [-6.22, -3.12, 14.65], [-3.12, -4.68, 15.65], [-1.58, -3.12, 16.33], [-3.1, -4.68, 18.36], [-1.54, -3.12, 18.5], [-1.56, -3.11, 7.5], [-6.23, -1.56, 7.83], [-1.56, -3.12, 9.73], [-6.23, -1.56, 10.37], [-1.56, -1.56, 11.44], [-3.12, -9.34, 12.14], [-1.55, -1.56, 13.91], [-6.23, -0.0, 14.61], [-3.12, -1.56, 15.65], [-1.56, -0.0, 16.31], [-3.09, -1.54, 18.32], [-1.54, -0.01, 18.52], [-4.67, -9.34, 7.5], [-3.12, -7.79, 7.83], [-1.56, -0.0, 9.73], [-3.12, -7.79, 10.37], [-4.67, -7.79, 11.44], [-3.12, -6.23, 12.14], [-4.67, -7.77, 13.92], [-3.13, -6.23, 14.62], [-6.23, -7.78, 15.67], [-4.65, -6.23, 16.4], [-6.23, -7.78, 18.19], [-4.7, -6.26, 18.75], [-7.79, -9.34, 7.5], [-6.23, -7.79, 7.83], [-4.67, -0.0, 9.73], [-6.23, -7.79, 10.37], [-7.79, -7.79, 11.44], [-6.23, -6.23, 12.14], [-7.78, -7.78, 13.91], [-6.22, -6.23, 14.65], [-3.12, -7.79, 15.65], [-7.81, -6.23, 16.33], [-3.09, -7.82, 18.32], [-7.77, -6.24, 18.5], [-7.03, -8.41, 30.9], [-4.95, -8.41, 29.96], [-2.85, -0.94, 29.28], [-4.93, -8.41, 27.77], [-2.84, -0.94, 27.0], [-6.97, -8.42, 26.25], [-2.83, -0.94, 24.74], [-6.96, -8.43, 24.0], [-4.87, -8.42, 23.25], [-7.02, -8.52, 21.75], [-4.9, -8.34, 20.93], [-2.89, -1.25, 20.14], [-0.8, -0.93, 30.9], [-4.95, -0.94, 29.96], [-5.97, -2.8, 29.28], [-4.93, -0.94, 27.77], [-5.95, -2.81, 27.0], [-0.74, -0.94, 26.25], [-5.94, -2.8, 24.74], [-0.73, -0.93, 24.0], [-4.87, -0.94, 23.25], [-0.79, -0.84, 21.75], [-4.9, -1.02, 20.93], [-5.85, -2.8, 21.83], [-7.03, -4.67, 30.9], [-4.95, -4.68, 29.96], [-5.97, -6.54, 29.28], [-4.93, -4.68, 27.77], [-5.95, -6.55, 27.0], [-6.97, -4.68, 26.25], [-5.94, -6.56, 24.74], [-6.96, -4.68, 24.05], [-4.86, -4.68, 23.3], [-7.04, -4.68, 21.84], [-4.85, -4.68, 21.04], [-5.84, -6.55, 21.83], [-3.92, -2.8, 30.9], [-1.83, -2.81, 29.96], [-2.85, -4.67, 29.28], [-1.82, -2.81, 27.77], [-2.84, -4.68, 27.0], [-3.86, -2.81, 26.25], [-2.83, -4.68, 24.74], [-3.84, -2.81, 24.0], [-1.74, -2.81, 23.28], [-3.7, -2.82, 21.78], [-1.63, -2.84, 20.97], [-2.83, -4.68, 20.22], [-3.92, -6.54, 30.9], [-8.06, -6.55, 29.96], [-2.85, -8.41, 29.28], [-8.05, -6.54, 27.77], [-2.84, -8.42, 27.0], [-3.86, -6.55, 26.25], [-2.83, -8.42, 24.74], [-3.84, -6.56, 24.0], [-7.96, -6.55, 23.28], [-3.69, -6.54, 21.78], [-7.86, -6.51, 20.97], [-2.89, -8.1, 20.14]], "relaxed_positions_A": [[-4.67, -6.23, 7.5], [-3.12, -4.67, 7.83], [-4.67, -6.23, 9.73], [-3.12, -4.67, 10.37], [-4.67, -4.67, 11.44], [-3.12, -3.11, 12.14], [-4.68, -4.67, 13.92], [-3.12, -3.12, 14.62], [-6.22, -4.67, 15.71], [-4.65, -3.12, 16.39], [-6.24, -4.67, 18.28], [-4.68, -3.1, 18.74], [-4.67, -3.11, 7.5], [-3.12, -1.56, 7.83], [-4.67, -3.12, 9.73], [-3.12, -1.56, 10.37], [-4.67, -1.56, 11.44], [-6.23, -9.34, 12.14], [-4.68, -1.56, 13.91], [-3.11, 0.0, 14.61], [-6.22, -1.56, 15.69], [-4.67, -0.01, 16.32], [-6.23, -1.57, 18.23], [-4.65, -0.0, 18.53], [-7.79, -6.23, 7.5], [-6.23, -4.67, 7.83], [-7.79, -6.23, 9.73], [-6.23, -4.67, 10.37], [-1.56, -4.67, 11.44], [-6.23, -3.11, 12.14], [-7.78, -4.67, 13.91], [-6.22, -3.12, 14.65], [-3.12, -4.67, 15.67], [-1.57, -3.11, 16.32], [-3.1, -4.67, 18.35], [-1.54, -3.11, 18.48], [-1.56, -3.11, 7.5], [-6.23, -1.56, 7.83], [-1.56, -3.12, 9.73], [-6.23, -1.56, 10.37], [-1.56, -1.56, 11.44], [-3.12, -9.34, 12.14], [-1.55, -1.56, 13.91], [-6.23, -0.0, 14.61], [-3.11, -1.56, 15.66], [-1.56, 0.01, 16.32], [-3.09, -1.52, 18.31], [-1.54, 0.0, 18.53], [-4.67, -9.34, 7.5], [-3.12, -7.79, 7.83], [-1.56, -0.0, 9.73], [-3.12, -7.79, 10.37], [-4.67, -7.79, 11.44], [-3.12, -6.23, 12.14], [-4.68, -7.78, 13.91], [-3.12, -6.23, 14.62], [-6.22, -7.78, 15.69], [-4.65, -6.22, 16.39], [-6.23, -7.77, 18.23], [-4.68, -6.25, 18.74], [-7.79, -9.34, 7.5], [-6.23, -7.79, 7.83], [-4.67, -0.0, 9.73], [-6.23, -7.79, 10.37], [-7.79, -7.79, 11.44], [-6.23, -6.23, 12.14], [-7.78, -7.78, 13.91], [-6.22, -6.23, 14.65], [-3.11, -7.79, 15.66], [-7.8, -6.23, 16.32], [-3.09, -7.82, 18.31], [-7.77, -6.23, 18.48], [-7.06, -8.4, 30.87], [-4.97, -8.41, 29.94], [-2.88, -0.93, 29.26], [-4.96, -8.41, 27.74], [-2.87, -0.94, 26.97], [-7.0, -8.41, 26.23], [-2.86, -0.93, 24.73], [-7.0, -8.44, 24.0], [-4.89, -8.41, 23.23], [-7.05, -8.49, 21.71], [-4.89, -8.35, 20.95], [-2.91, -1.28, 20.1], [-0.83, -0.92, 30.87], [-4.97, -0.93, 29.94], [-6.0, -2.8, 29.26], [-4.96, -0.93, 27.74], [-5.98, -2.8, 26.97], [-0.77, -0.93, 26.23], [-5.96, -2.8, 24.73], [-0.77, -0.91, 24.0], [-4.89, -0.94, 23.23], [-0.82, -0.85, 21.71], [-4.89, -0.99, 20.95], [-5.86, -2.8, 21.83], [-7.06, -4.66, 30.87], [-4.97, -4.67, 29.94], [-6.0, -6.54, 29.26], [-4.96, -4.67, 27.74], [-5.98, -6.54, 26.97], [-7.0, -4.67, 26.23], [-5.96, -6.55, 24.73], [-7.0, -4.67, 24.05], [-4.87, -4.67, 23.27], [-7.04, -4.67, 21.79], [-4.87, -4.67, 21.03], [-5.86, -6.55, 21.83], [-3.94, -2.79, 30.87], [-1.86, -2.8, 29.94], [-2.88, -4.67, 29.26], [-1.85, -2.8, 27.74], [-2.87, -4.67, 26.97], [-3.88, -2.8, 26.23], [-2.86, -4.68, 24.73], [-3.84, -2.8, 24.0], [-1.75, -2.81, 23.25], [-3.7, -2.8, 21.76], [-1.64, -2.85, 20.96], [-2.86, -4.67, 20.18], [-3.94, -6.53, 30.87], [-8.09, -6.54, 29.94], [-2.88, -8.4, 29.26], [-8.08, -6.54, 27.74], [-2.87, -8.41, 26.97], [-3.88, -6.54, 26.23], [-2.86, -8.42, 24.73], [-3.84, -6.55, 24.0], [-7.98, -6.54, 23.25], [-3.7, -6.54, 21.76], [-7.87, -6.49, 20.96], [-2.91, -8.07, 20.1]], "largest_force_eV_per_A": 0.03}, "notes_on_the_results": {"warnings": ["The joined cell has rearranged, moving an atom of H in YH₂ by 1.6 Å, and another search could end elsewhere."]}, "run_times": ["structure search with the learned potential PET-MAD and D3 (132 atoms): 294 s on 16 vCPUs (AMD EPYC).", "r²SCAN+rVV10 relaxation of a slab in our DFT code, 3 runs (60 to 132 atoms): 55 to 160 s each on 16 vCPUs (AMD EPYC).", "r²SCAN+rVV10 single point of a slab in our DFT code, 3 runs (60 to 132 atoms): 47 to 370 s each on 16 vCPUs (AMD EPYC, Intel Xeon)."]}